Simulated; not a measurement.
{"formula": "YRhBi2", "space_group": "I4/mmm", "property": "orbital make-up of the electronic states", "method": {"name": "r²SCAN+rVV10, with Löwdin's projections of the states", "program": "our DFT code", "known_error": "In our tests on 61 crystals, our DFT code and VASP agreed within 0.05 eV on a centre and 1 point on a share nine times in ten, but another choice of orbitals often changes a share by 10 to 60% of itself, and typically moves a centre by 0.1 eV, or by 0.3 for an early metal's d and 0.7 for a metal's p."}, "notes": ["Our DFT code projects the states on free atoms' orbitals, made orthogonal by Löwdin's method, and our own script averages over energy, so counts and shares are approximate.", "A shell's centre is the mean energy of the middle 80% of its filled states, over all its element's atoms, and its marks are the means around their 10% and 90% points. Its count includes its share of the bonds, so a formally empty shell has one too.", "Energies are from the Fermi level, and states are counted down to −12 eV, or −17 for Y 4d, Bi 6s and Bi 6p. A shell may have gaps between its marks, so its centre is a mean and needn't be a level. Weight in a distant band can pull a mark far out, and the centre too.", "Densities of states are of both spins, and are converged to about 5%, except beside narrow peaks and in dips. Those at the Fermi level are averaged over about 0.1 eV, so beside a steep edge they take in its tail.", "The rest of the states lies in shells that aren't named, such as most elements' outer s, or in no orbital, as between the atoms. Most metals' empty p shells aren't projected on, so their neighbours' counts and shares take in part of that weight.", "The d shell of Y is wide enough to take in part of the neighbours' states, so its weight in the filled states and at the Fermi level can be too high.", "These states are calculated without spin–orbit coupling, which would split Bi 6p.", "The remaining notes are on the crystal's structure and ground state.", "The magnetic orders were compared without spin–orbit coupling, which is strong on Rh, and can change which is lowest."], "caution": "The crystal's structure or ground state is in some doubt; see the notes after the results.", "values": {"filled_shells": {"Y 4d": {"electrons_per_atom": 2.0, "centre_eV": -2.68, "lower_mark_eV": null, "upper_mark_eV": -0.4}, "Rh 4d": {"electrons_per_atom": 8.4, "centre_eV": -2.65, "lower_mark_eV": -4.4, "upper_mark_eV": -1.2}, "Bi 6s": {"electrons_per_atom": 1.7, "centre_eV": -11.3, "lower_mark_eV": -12.5, "upper_mark_eV": -6.2}, "Bi 6p": {"electrons_per_atom": 3.3, "centre_eV": -3.2, "lower_mark_eV": -5.6, "upper_mark_eV": -0.8}}, "states_at_the_fermi_level_per_eV_per_atom": 0.53, "mean_states_per_eV_per_atom_in_ranges_from_the_fermi_level": {"−1.5 to 0 eV": 0.54, "−0.3 to 0 eV": 0.54, "0 to 0.3 eV": 0.55, "0 to 1.5 eV": 0.47}, "shares_at_the_fermi_level_percent": {"Bi 6p": 35, "Rh 4d": 33, "Y 4d": 25, "Bi 6s": 2, "the rest": 5}, "states_at_the_fermi_level_per_eV_per_atom_of_its_element": {"Y 4d": 0.54, "Rh 4d": 0.71, "Bi 6s": 0.024, "Bi 6p": 0.37}}, "structure": {"cell": {"a": 4.54, "c": 19.021}, "sites": [["Y", "4e", 0, 0, 0.1374], ["Rh", "4d", 0, 0.5, 0.25], ["Bi", "4c", 0, 0.5, 0], ["Bi", "4e", 0, 0, 0.3319]], "relaxed_in": "r²SCAN+rVV10", "starting_structure": "a calculated one from the Alexandria database"}, "ground_state": {"method": "r²SCAN+rVV10", "program": "our DFT code", "energy_above_hull_meV_per_atom": 78, "magnetic_order": "ferromagnetic"}, "notes_on_the_results": {"notes": ["Part of Y 4d lies far down, among the s bands, which pull its lower mark down to −8.4 eV, so that isn't given as a value.", "Within 1.5 eV of the Fermi level the density of states, per eV and atom and averaged over about 0.1 eV, is highest (0.89) at the lower end of that range. Within 1.5 eV of the Fermi level it is lowest (0.20) at the upper end of that range.", "The remaining notes are on the crystal's structure and ground state.", "DFT often gives a metal weak moments that the real one lacks, so this one's may not be real."]}, "run_times": {"this_property": ["Our DFT code, r²SCAN+rVV10 single point with density of states (8 atoms, 8×8×8 k-mesh, 15×15×15 k-mesh for the density of states, spin-polarised): 60 s on 16 vCPUs (AMD EPYC)."]}}